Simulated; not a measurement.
{"formula": "ZrTi2In5", "space_group": "I4/mmm", "property": "Bader charges", "method": {"name": "r²SCAN, with Bader's analysis of the density", "program": "our DFT code", "known_error": "In our tests on over 100 crystals, our DFT code's and VASP's mean charges of an element differed by 0.01 e in the median, and by about 0.3 e at most, in perchlorates, where our DFT code's match a calculation with all the electrons."}, "notes": ["Sites are numbered by element in the order of the structure's list, and are given only where an element's atoms differ by 0.05 e or more.", "A Bader charge is not an oxidation state: in a salt it's usually smaller, and in an alloy it also counts how the atoms share the space.", "Our own script averages the atoms' charges, and gives any maximum of the density on a bond between two like atoms of a non-metal or metalloid to those atoms.", "Electrons between the atoms, as in an electride, count as an atom's unless the density has a maximum there."], "caution": "The crystal's structure or ground state is in some doubt; see the notes after the results.", "structure": {"cell": {"a": 4.286, "c": 17.932}, "sites": [["Zr", "2a", 0, 0, 0], ["Ti", "4e", 0, 0, 0.2446], ["In", "2b", 0, 0, 0.5], ["In", "8g", 0, 0.5, 0.1343]], "relaxed_in": "r²SCAN", "starting_structure": "a calculated one from the Alexandria database"}, "values": {"mean_charges_e": {"Zr": 1.16, "Ti": 0.85, "In": -0.57}, "charges_of_unlike_sites_e": {"In1": -0.47, "In2": -0.59}, "mean_basin_volumes_Å3": {"Zr": 17.5, "Ti": 14.0, "In": 23.8}}, "ground_state": {"method": "r²SCAN", "program": "our DFT code", "energy_above_hull_meV_per_atom": 10, "magnetic_order": "antiferromagnetic", "kind_of_order_is_decided_in_this_method": false}, "notes_on_the_results": {"notes": ["The remaining notes are on the crystal's structure and ground state.", "The magnetic order is undecided, since the lowest states are too close to rank with confidence. Only some starts reach its moments, and DFT often gives such a metal moments that the real one lacks, so this one's may not be real."]}, "run_times": {"this_property": ["Our DFT code, r²SCAN single point with Bader charges (16 atoms, 288 k-points, spin-polarised): 68 s on 16 vCPUs (AMD EPYC)."]}}